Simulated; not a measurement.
{"material": "amorphous Zn₆₄In₃₆ oxide", "nominal_atomic_percent": {"In": 16.51, "O": 54.13, "Zn": 29.36}, "how_its_cells_were_made": "The learned potential PET-MAD-S 1.6 cooled 6 melts of about 97 atoms (starting temperature 3000 to 3300 K) at 68 to 590 K/ps, with its pressure corrected to DFT's, to 45% of their starting temperature, and then to 300 K in a few ps. VASP, in r²SCAN+rVV10 without spin, then relaxed each glass's atoms and volume at 0 K. Springs kept the hot anions from pairing. So fast a quench leaves more disorder than a real glass has, and the composition may really crystallise or unmix.", "cell": "Number 3 of 6. One cell's values scatter about the glass's.", "atoms_in_the_cell": {"In": 16, "O": 52, "Zn": 28}, "structure": {"method": "A learned potential's quench, last relaxed in r²SCAN+rVV10 by our DFT code.", "cubic_cell_side_angstrom": 10.775, "positions_angstrom": {"In": [[1.82, 2.32, 6.5], [3.33, 5.46, 6.16], [6.12, 7.62, 7.57], [5.06, 2.57, 6.2], [4.19, 10.18, 8.27], [9.31, 0.83, 0.48], [10.73, 5.45, 6.6], [8.91, 8.34, 4.95], [9.5, 1.07, 6.14], [6.65, 10.76, 5.56], [7.75, 3.81, 7.59], [7.17, 6.38, 1.82], [8.38, 6.43, 9.49], [6.57, 5.78, 5.14], [10.04, 8.53, 1.58], [4.12, 7.51, 10.73]], "O": [[6.8, 3.05, 9.34], [10.44, 1.67, 2.2], [2.56, 1.11, 0.01], [2.64, 5.88, 4.26], [0.74, 0.56, 6.05], [7.72, 7.13, 6.14], [2.93, 8.98, 0.74], [8.6, 9.98, 6.42], [9.34, 4.4, 2.57], [3.14, 3.04, 4.97], [5.24, 10.69, 2.0], [4.88, 6.82, 5.94], [4.52, 8.06, 8.82], [8.32, 9.89, 1.37], [3.73, 3.94, 10.0], [4.44, 2.48, 1.89], [1.47, 3.22, 8.4], [2.18, 9.83, 8.5], [3.59, 1.42, 7.52], [6.68, 5.63, 8.3], [5.92, 5.6, 3.24], [10.54, 8.35, 7.87], [9.71, 2.91, 10.62], [7.24, 9.45, 4.06], [9.51, 5.08, 8.24], [7.46, 5.27, 0.19], [9.9, 7.29, 10.64], [5.48, 0.05, 9.83], [3.79, 5.97, 1.34], [0.57, 3.79, 5.45], [8.41, 1.32, 4.4], [7.68, 2.05, 1.64], [6.65, 1.44, 7.04], [2.1, 8.88, 5.34], [0.69, 7.15, 2.45], [1.78, 6.0, 7.4], [6.83, 3.86, 5.73], [1.66, 4.18, 1.94], [10.43, 6.76, 5.04], [2.36, 0.36, 3.13], [9.39, 2.54, 7.46], [4.33, 4.15, 7.35], [0.22, 10.22, 0.61], [7.54, 8.31, 9.01], [1.99, 6.51, 10.15], [4.39, 8.38, 3.46], [10.23, 9.54, 3.71], [8.41, 0.11, 9.51], [6.1, 7.99, 0.9], [5.36, 1.33, 4.48], [5.27, 9.5, 6.59], [8.65, 7.32, 2.89]], "Zn": [[6.11, 1.59, 2.62], [1.71, 4.13, 3.89], [1.08, 10.37, 4.34], [1.75, 6.13, 1.25], [8.63, 10.63, 3.15], [1.16, 9.33, 6.99], [10.41, 3.27, 8.92], [1.39, 7.45, 4.26], [2.99, 2.23, 9.26], [7.75, 3.41, 0.27], [1.81, 9.99, 10.32], [3.64, 1.76, 3.55], [6.87, 1.14, 8.93], [3.49, 9.72, 2.39], [10.71, 3.52, 1.41], [4.07, 8.6, 5.33], [8.86, 2.71, 3.2], [4.44, 0.88, 0.54], [9.0, 9.44, 8.31], [4.17, 6.48, 3.15], [6.98, 9.49, 10.56], [5.35, 4.42, 9.09], [6.12, 9.07, 2.56], [10.04, 5.96, 3.26], [1.33, 0.93, 1.57], [3.64, 4.02, 1.18], [0.61, 7.49, 9.32], [2.35, 4.98, 9.0]]}}, "density": {"method": "The volume that VASP's r²SCAN+rVV10 gave after the learned potential's quench.", "known_error": "It was 4% from the measured density (root mean square) in 45 oxide glasses and dense films.", "g_per_cm3": 5.97}, "thermal_conductivity": {"method": "Calculated by the harmonic theory of Allen and Feldman, in r²SCAN+rVV10 without spin, by our plane-wave PAW DFT code. That relaxed the cell's atoms again at its volume, to 0.003 eV/Å, and found its force constants by perturbation theory, at 500 eV and Γ. They were interpolated to 4×4×4 wavevectors, with the long-ranged forces of the Born charges. A mode's diffusivity sums its couplings to the others by the heat flux, and we gave that sum's delta function a Gaussian's standard deviation of 0.98 meV, which is four spacings of the lower half of the modes. The modes have Bose–Einstein statistics, and the structure is frozen at every temperature. Anharmonicity, the long free paths of sound waves, any electrons' heat and a film's interfaces are left out.", "known_error": "It usually reads low, and it failed its check on films. For about 55 bulk oxide glasses at room temperature, it gave a median 0.8 of the measured value, and 0.65 to 1.1 for eight in ten. About a quarter of those were measured as diffusivities, which we multiplied by our own heat capacities. For 19 oxide and nitride films the median was 0.8 too, but that range was 0.5 to 1.6, and it predicted the changes between one laboratory's films no better than assuming none. In–Zn and In–Ga–Zn oxides read 0.45 to 0.75, and no oxide of Hf or Zr could be checked. Other temperatures are nearly unchecked, and the cold values can be much lower still, as Si₃N₄'s was at 100 K.", "at_300_k_w_per_m_k": 0.71, "along_x_y_and_z_at_300_k_w_per_m_k": [0.688, 0.676, 0.766], "by_temperature_w_per_m_k": {"100 K": 0.437, "150 K": 0.55, "200 K": 0.625, "250 K": 0.676, "300 K": 0.71, "400 K": 0.751, "500 K": 0.773, "600 K": 0.786}}, "dielectric_response": {"method": "Perturbation theory in r²SCAN+rVV10 by our DFT code, on a shifted 2×2×2 mesh, with the ions' part from the harmonic modes at Γ. One soft mode can dominate that part in a cell.", "known_error": "These weren't themselves checked against measurements. In 356 oxide cells both constants were a median 2% above those of a method in VASP, whose static constant erred by about 25% against measured oxides. That one was 1.6 to 1.8 times too high for five of nine films with much La or Zr, and only 0.4 to 0.6 of the four highest measured constants, those of Nb₂O₅, SrTa₂O₆, LaLuO₃ and a bismuth borate.", "electronic_dielectric_constant": 4.39, "static_dielectric_constant": 13.7, "mean_born_charges_e": {"In": 3.13, "O": -2.08, "Zn": 2.08}}, "notes_on_the_results": {"remarks": ["1 of the 6 melts showed Bragg peaks at first, and ended amorphous only when cooled again, faster."]}, "run_times": ["r²SCAN+rVV10 relaxation, perturbation theory with a field and Allen–Feldman sums in our DFT code (96 atoms): 500 s on 16 vCPUs (AMD EPYC)."]}